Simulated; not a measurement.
{"formula": "Y3CuS", "space_group": "Pnma", "property": "Bader charges", "method": {"name": "r²SCAN, with Bader's analysis of the density", "program": "our DFT code", "known_error": "In our tests on over 100 crystals, our DFT code's and VASP's mean charges of an element differed by 0.01 e in the median, and by about 0.3 e at most, in perchlorates, where our DFT code's match a calculation with all the electrons."}, "notes": ["Sites are numbered by element in the order of the structure's list, and are given only where an element's atoms differ by 0.05 e or more.", "A Bader charge is not an oxidation state: in a salt it's usually smaller, and in an alloy it also counts how the atoms share the space.", "Our own script averages the atoms' charges, and gives any maximum of the density on a bond between two like atoms of a non-metal or metalloid to those atoms.", "Electrons between the atoms, as in an electride, count as an atom's unless the density has a maximum there."], "values": {"mean_charges_e": {"Y": 1.33, "Cu": -2.24, "S": -1.74}, "charges_of_unlike_sites_e": {"Y1": 1.44, "Y2": 1.05, "Y3": 1.49}, "mean_basin_volumes_Å3": {"Y": 20.1, "Cu": 34.9, "S": 26.8}}, "structure": {"cell": {"a": 8.867, "b": 3.785, "c": 14.55}, "sites": [["Y", "4c", 0.0061, 0.25, 0.1114], ["Y", "4c", 0.1595, 0.25, 0.5566], ["Y", "4c", 0.325, 0.25, 0.791], ["Cu", "4c", 0.3976, 0.25, 0.1997], ["S", "4c", 0.1836, 0.25, 0.9577]], "relaxed_in": "r²SCAN", "starting_structure": "a calculated one from the Alexandria database"}, "ground_state": {"method": "r²SCAN", "program": "our DFT code", "energy_above_hull_meV_per_atom": 59, "magnetic_order": "none"}, "run_times": {"this_property": ["Our DFT code, r²SCAN single point with Bader charges (20 atoms, 198 k-points): 29 s on 16 vCPUs (AMD EPYC)."]}}